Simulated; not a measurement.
{"formula": "K6O(AsO4)Cl", "space_group": "F-43m", "property": "refractive index and optical absorption", "method": {"name": "r²SCAN by independent particles, moved to HSE06's gap, without excitons, local fields, phonons or spin–orbit coupling", "program": "dft", "known_error": "In our tests on 54 crystals with direct gaps over 1.2 eV, it missed the refractive index measured below the gap by 3% on average, while Abbe numbers were about a quarter too high, and absorption near the edge was often only half the measured."}, "notes": ["The onsets share the error of HSE06's gap. In our tests on 150 semiconductors to which it gave 1 to 4 eV, HSE06 missed the measured gap by 0.3 eV on average, and was up to about 1 eV too narrow in ionic ones.", "The remaining notes are on the crystal's structure and ground state.", "The gap in r²SCAN is typically 20 to 30% too narrow, by our tests."], "values": {"refractive_index_at_long_wavelengths": 1.56, "electronic_permittivity": 2.42, "refractive_index_at_589_nm": 1.59, "abbe_number": 22, "onset_of_direct_absorption_at_1_per_μm_eV": 3.11, "onset_above_band_gap_eV": 0.07, "onset_of_direct_absorption_at_10_per_μm_eV": 4.38, "direct_absorption_at_589_nm_per_μm": 0, "efficiency_of_an_ideal_solar_cell_0.5_μm_thick_by_direct_absorption_percent": 3.1}, "structure": {"cell": {"a": 10.681}, "sites": [["K", "24f", 0.2375, 0, 0], ["As", "4c", 0.25, 0.25, 0.25], ["O", "4a", 0, 0, 0], ["O", "16e", 0.3419, 0.3419, 0.3419], ["Cl", "4d", 0.75, 0.75, 0.75]], "relaxed_in": "r²SCAN", "starting_structure": "a calculated one, made by putting other elements into a structure from the Materials Project or the Crystallography Open Database and relaxing it with the learned potential PET-OMat"}, "ground_state": {"method": "r²SCAN", "program": "dft", "energy_above_hull_meV_per_atom": 46, "magnetic_order": "none"}, "notes_on_the_results": {"notes": ["Every transition is moved up by 0.90 eV, which makes the least direct gap 3.07 eV, as in HSE06. The band gap in HSE06 is 3.04 eV, and without phonons nothing is absorbed between the two.", "The transition across r²SCAN's least direct gap, at Γ, is weak: its Kane energy 2|p|²/m is 0.55 eV, as a mean over polarisations. That is summed over the 3 transitions within about 0.03 eV of the lowest. The first transition at that point whose mean Kane energy is 1 eV or more lies 2.46 eV higher.", "Up to 10 eV, the mean ε₂, smoothed by 0.1 eV, has 5 peaks, of which the lowest in energy and the most prominent are 0.72 at 4.4 eV, 1.5 at 7.6 eV, 2.0 at 8.2 eV and 2.4 at 9.0 eV.", "Sunlight (AM1.5G) offers 1.6 mA/cm² above the band gap of 3.04 eV, of which a film 500 nm thick on a mirror, with no reflection at its front, absorbs 1.2. With only the radiative loss of a perfect absorber with that gap, a film's efficiency would be 3.1%."]}, "run_times": {"this_property": ["HSE06 single point with band energies (13 atoms, 3×3×3 k-mesh, bands at 3 k-points): 37 s on 16 vCPUs (Intel Xeon).", "r²SCAN single point with independent-particle optics (13 atoms, 4×4×4 k-mesh, 110 bands, k·p interpolation between the k-points): 44 s on 4 vCPUs (Intel Xeon).", "r²SCAN single point with independent-particle optics (13 atoms, 4×4×4 k-mesh, 1 k-point for the optics, 23 empty bands): 21 s on 4 vCPUs (Intel Xeon).", "Together these used 14 vCPU-minutes."]}}